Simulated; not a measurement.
{"formula": "FrCrV2O7", "space_group": "P2/c", "property": "relaxed structure and formation energy", "method": {"name": "r²SCAN+U (U = 1 eV on Cr and 1 eV on V)", "program": "dft", "known_error": "On oxides and halides with a U in our tests, it missed measured formation enthalpies by 0.03 eV per atom and volumes by 1% on average."}, "notes": ["DFT took every step of the relaxation. No distortion of lower symmetry was looked for, except any that an order of spins or orbitals brings, so the crystal may be unstable against one.", "The values with spin–orbit coupling rest on a further run, with no atom moved and the spins started along c. All the others leave it out.", "The hull is built from a list of measured and predicted phases of these elements, in the same method. Most of those were relaxed by a learned potential and then loosely by DFT, which in a few left the potential's cell as it was.", "The energies of the metals with a U, and of O₂, F₂ and Cl₂, each have a shift that is fitted to measured formation enthalpies.", "A label such as O1 counts that element's sites, in the structure's order.", "The formation energy is relative to bcc Fr (a calculated form, as the solid has never been made), Cr's fitted energy, V's fitted energy and O₂'s fitted energy.", "Our list of phases has no other structure of this formula, so none was compared.", "Nearly all the compounds of Fr from which the hull is built are copies of like elements' compounds, so a missing competing phase is likelier than usual.", "Francium has no stable isotope, so this crystal is radioactive.", "In our tests on oxides, the gap in r²SCAN with a U missed measured ones by 0.5 eV on average, and was about as often too wide as too narrow.", "r²SCAN+U can choose the wrong magnetic order, or give one to a crystal that really has none."], "caution": "Some of these results are doubtful; see the notes after them.", "values": {"formation_energy_eV_per_atom": -2.371, "energy_above_hull_meV_per_atom": 15, "band_gap_eV": 1.88, "gap_is_direct": false, "least_direct_gap_eV": 1.9, "density_g_per_cm3": 5.38, "volume_Å3_per_atom": 13.71, "magnetic_order": "ferromagnetic", "kind_of_order_is_decided_in_this_method": false, "net_moment_μB_per_formula_unit": 3.0, "formation_energy_with_spin_orbit_eV_per_atom": -2.371, "band_gap_with_spin_orbit_eV": 1.88, "dimensions_of_bonding": 3, "is_polar": false, "nearest_neighbours_Å": {"V–O": 1.61, "Cr–O": 1.95, "Fr–O": 3.09}, "neighbours": {"Fr": "10 O at 3.09 to 3.47 Å [2 more O at 3.71 Å]", "Cr": "6 O (2 at 1.95, 2 at 1.99 and 2 at 2.02 Å) [CrO₆ octahedron, angles 80 to 100°]", "V": "6 O (2 at 1.61 to 1.70, 3 at 1.95 to 2.07 and 1 at 2.47 Å, the nearest two 105° apart) [VO₆ octahedron, uneven bonds, angles 70 to 107°]", "O1": "2 Cr at 2.02 Å and 2 V at 2.07 Å", "O2": "1 V at 1.61 Å and 3 Fr (1 at 3.09, 1 at 3.11 and 1 at 3.17 Å)", "O3": "1 V at 1.70 Å, 1 Cr at 1.95 Å (V–O–Cr 111°) and 2 Fr at 3.47 Å", "O4": "3 V (2 at 1.95 and 1 at 2.47 Å) and 1 Cr at 1.99 Å"}, "shortest_distances_of_other_pairs_Å": {"Cr–V": 3.01, "V–V": 3.02, "Cr–Cr": 3.45, "Fr–Fr": 3.67, "Fr–V": 3.83}, "lowest_mixture_of_other_formulas": [{"formula": "Fr3V5O14", "space_group": "P31m", "share_of_atoms": 0.667, "formation_energy_eV_per_atom": -2.394, "structure_is_by_analogy": true}, {"formula": "CrVO4", "space_group": "Cmcm", "share_of_atoms": 0.182, "formation_energy_eV_per_atom": -2.367, "structure_is_from": "the Materials Project"}, {"formula": "Cr2O3", "space_group": "R-3c", "share_of_atoms": 0.151, "formation_energy_eV_per_atom": -2.375, "structure_is_from": "the Materials Project"}], "energy_above_that_mixture_meV_per_atom": 15}, "structure": {"cell": {"a": 9.052, "b": 4.899, "c": 6.906, "beta": 100.12}, "sites": [["Fr", "2e", 0, 0.3723, 0.25], ["Cr", "2b", 0.5, 0.5, 0], ["V", "4g", 0.3446, 0.0041, 0.1268], ["O", "2f", 0.5, 0.714, 0.25], ["O", "4g", 0.1804, 0.1202, 0.6287], ["O", "4g", 0.3131, 0.32, 0.0265], ["O", "4g", 0.398, 0.1586, 0.3906]], "relaxed_in": "r²SCAN+U (U = 1 eV on Cr and 1 eV on V)", "before_relaxation": {"source": "a guess, made by putting other elements into another crystal's structure, with its cell estimated from like compounds, by learned potentials and a fit to DFT's volumes", "space_group": "P2/c", "cell": {"a": 9.007, "b": 4.962, "c": 6.961, "beta": 99.56}, "sites": [["Fr", "2e", 0, 0.3602, 0.25], ["Cr", "2b", 0.5, 0.5, 0], ["V", "4g", 0.3451, 0.0046, 0.1238], ["O", "2f", 0.5, 0.7095, 0.25], ["O", "4g", 0.1795, 0.1279, 0.6308], ["O", "4g", 0.3094, 0.3219, 0.0243], ["O", "4g", 0.4012, 0.158, 0.3894]]}}, "notes_on_the_results": {"notes": ["Through its 6 O, Cr shares edges with 4 V, and corners with 2 Cr (Cr–O–Cr 117°) and 4 V. Through its 6 O, V shares a face with 1 V, edges with 2 Cr and 1 V, and corners with 2 Cr and 2 V (V–O–V 124°). That count leaves out Fr.", "The relaxed crystal is itself among the listed phases, one built by analogy with a form of CsCrV₂O₇.", "The magnetic order is undecided, since the lowest states are too close to rank with confidence.", "Occupations of the d shells' natural orbitals, out of 1 for each spin, with U = 1 eV on Cr and 1 eV on V: Cr, majority 0.98, 0.97, 0.95, 0.32, 0.30 and minority 0.25, 0.23, 0.10, 0.09, 0.07; V, majority 0.39, 0.36, 0.32, 0.31, 0.29 and minority 0.38, 0.35, 0.30 × 2, 0.23.", "The band gap is indirect, from the zone-boundary point k = (0, 0.5, 0.5) to Γ. Both edges of the gap belong to the majority spin. The least direct gap within one spin lies at Γ. Here k is in the reciprocal axes of the conventional cell."]}, "run_times": {"relaxation_and_ground_state": ["r²SCAN+U single point, 6 runs (22 atoms, 36 k-points): from 43 s (light settings) to 2.2 min (spin-polarised) on 4 vCPUs (Intel Xeon), summing to 8.2 min.", "r²SCAN+U single point, 18 runs (spin-polarised): from 21 s (22 atoms, 36 k-points, light settings) to 2.5 min (44 atoms, 64 k-points) on 16 vCPUs (Intel Xeon), summing to 15 min.", "r²SCAN+U single point (88 atoms, 32 k-points, spin-polarised): 4.3 min on 32 vCPUs (Intel Xeon).", "r²SCAN+U relaxation (22 atoms, 36 k-points, spin-polarised, 9 steps): 1.7 min on 16 vCPUs (Intel Xeon).", "r²SCAN+U single point with band energies, 3 runs (22 atoms, spin-polarised): from 22 s (24 k-points, bands at 22 k-points) to 1.7 min (128 k-points, bands at 62 k-points) on 16 vCPUs, summing to 2.9 min.", "r²SCAN+U+SOC single point with band energies (22 atoms, 24 k-points, bands at 22 k-points): 2.9 min on 16 vCPUs (Intel Xeon).", "Together these used 8.8 vCPU-hours."]}}